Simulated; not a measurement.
{"formula": "NaMoF4", "space_group": "P2_1/c", "property": "electric field gradients and quadrupole couplings", "method": {"name": "r²SCAN+U (U = 2.7 eV on Mo)", "program": "dft", "known_error": "In our tests on 74 crystals, none a known magnet or with a U, 83 quadrupole couplings lay typically 10% from the measured ones, but small ones can be far off, and in four salts with nearly degenerate d orbitals Fe's Mössbauer splittings were mostly 1.6 to 3 times too large."}, "notes": ["The gradients are for atoms at rest. Vzz is the tensor's principal value of largest size. A coupling is the size of eQVzz/h, for the isotope's tabulated quadrupole moment Q (Stone, IAEA, INDC(NDS)-0833, 2021). A site's number counts its element's sites in the structure's order.", "The gradients are those of the magnetic state, whose order, uneven filling of the orbitals or slight distortion can give a site a gradient or an asymmetry that the structure's symmetry forbids. Where it makes a site's atoms differ, the largest is given. An NQR line leaves out the hyperfine field of that order, which would split it.", "The remaining notes are on the crystal's structure and ground state.", "The gap in r²SCAN+U may be too narrow, but a U on Mo or W can also open a gap in a crystal that is really a metal.", "r²SCAN+U can choose the wrong magnetic order, or give one to a crystal that really has none."], "caution": "The crystal's structure or ground state is in some doubt; see the notes after the results.", "values": {"sites": {"Na": {"Vzz_1e21_V_per_m2": -0.7, "asymmetry": 0.3, "Vzz_axis": "at 13° to its shortest bond (to F)", "isotope": "23Na", "quadrupole_coupling_size_MHz": 1.77, "highest_NQR_line_MHz": 0.898}, "Mo": {"Vzz_1e21_V_per_m2": 5.2, "asymmetry": 0.17, "isotope": "95Mo", "quadrupole_coupling_size_MHz": 2.77, "highest_NQR_line_MHz": 0.825}, "F1": {"Vzz_1e21_V_per_m2": 8.31, "asymmetry": 0.11}, "F2": {"Vzz_1e21_V_per_m2": 8.57, "asymmetry": 0.21}, "F3": {"Vzz_1e21_V_per_m2": 9.65, "asymmetry": 0.53}, "F4": {"Vzz_1e21_V_per_m2": 9.36, "asymmetry": 0.5}}}, "structure": {"cell": {"a": 7.949, "b": 5.56, "c": 7.712, "beta": 99.43}, "sites": [["Na", "4e", 0.1533, 0.2412, 0.3565], ["Mo", "4e", 0.3293, 0.7453, 0.1938], ["F", "4e", 0.1051, 0.5762, 0.192], ["F", "4e", 0.2106, 0.0504, 0.1043], ["F", "4e", 0.3264, 0.6041, 0.9419], ["F", "4e", 0.4354, 0.0796, 0.805]], "relaxed_in": "r²SCAN+U (U = 2.7 eV on Mo)", "starting_structure": "a guess, made by putting other elements into another crystal's structure, and relaxing or resizing it with learned potentials"}, "ground_state": {"method": "r²SCAN+U", "program": "dft", "energy_above_hull_meV_per_atom": 0, "magnetic_order": "antiferromagnetic"}, "notes_on_the_results": {"notes": ["The remaining notes are on the crystal's structure and ground state.", "The crystal's relaxation moved far from the starting structure."]}, "run_times": {"this_property": ["r²SCAN+U single point with electric field gradients (24 atoms, 120 k-points, spin-polarised): 46 s on 16 vCPUs (Intel Xeon)."]}}